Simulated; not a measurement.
{"formula": "Mg3NiSi3", "space_group": "C2/m", "property": "plasma frequency and Fermi velocity", "method": {"name": "r²SCAN", "program": "The DFT code and BoltzTraP2 26.3.1", "known_error": "In our tests on 28 metals, its plasma frequencies missed the measured ones by 13% in the median and were mostly too high, most of all in the magnets Fe and FeSn, at 1.7 and 2.6 times the measured."}, "notes": ["BoltzTraP2 interpolated the bands from 757 irreducible k-points. The sums over the Fermi surface are at 300 K, without spin–orbit coupling. The plasma frequency is Drude's, unscreened. All electrons are taken to have one mean free path λ, which isn't calculated. Correlations that make electrons heavier are left out."], "values": {"plasma_frequency_eV": 4.38, "rms_fermi_velocity_1e5_m_per_s": 6.48, "resistivity_times_mean_free_path_1e-16_ohm_m2": 17.5, "lowest_plasma_frequency_eV": 3.44, "highest_plasma_frequency_eV": 5.47, "resistivity_times_mean_free_path_along_best_axis_1e-16_ohm_m2": 12.0, "resistivity_times_mean_free_path_along_worst_axis_1e-16_ohm_m2": 26.5}, "structure": {"cell": {"a": 9.402, "b": 4.02, "c": 12.985, "beta": 109.16}, "sites": [["Mg", "4i", 0.0289, 0, 0.3832], ["Mg", "4i", 0.1008, 0, 0.9145], ["Mg", "4i", 0.2511, 0, 0.24], ["Ni", "4i", 0.2546, 0, 0.6019], ["Si", "4i", 0.3632, 0, 0.4609], ["Si", "4i", 0.3894, 0, 0.9223], ["Si", "4i", 0.4584, 0, 0.7615]], "relaxed_in": "r²SCAN", "starting_structure": "a calculated one, made by putting other elements into a structure from the Materials Project or the Crystallography Open Database and relaxing it with the learned potential PET-OMat"}, "ground_state": {"method": "r²SCAN", "program": "dft", "energy_above_hull_meV_per_atom": 59, "magnetic_order": "none"}, "notes_on_the_results": {"notes": ["The plasma frequency is 5.47 eV along b, 3.96 at 6° from [101] and 3.44 at 13° from [10−1], with a root mean square of 4.38. On their own k-mesh, these sums have 0.29 states per eV and atom at the Fermi level.", "The resistivity times λ is 12.0 × 10⁻¹⁶ Ω m² along b, 20.1 at 3° from [101] and 26.5 at 16° from [10−1], with a harmonic mean of 17.5."]}, "run_times": {"this_property": ["r²SCAN single point with band energies, 5 runs (14 atoms, 225 k-points): from 11 s (bands at 111 k-points) to 23 s (bands at 757 k-points) on 16 vCPUs (AMD EPYC), summing to 95 s.", "BoltzTraP2, band interpolation and Boltzmann transport, 3 runs (14 atoms): from 6 s (7 bands, 111 irreducible k-points) to 9 s (8 bands, 757 irreducible k-points) on 4 vCPUs (AMD EPYC), summing to 23 s.", "Together these used 27 vCPU-minutes."]}}